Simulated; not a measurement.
{"film": "amorphous Ga₂O₃", "defect": "two H in an oxygen vacancy", "series": "Pairs of H in oxygen vacancies in amorphous Ga₂O₃, from site to site", "method": "Plane-wave PAW DFT in our DFT code, at the one k-point (¼, ¼, ¼) and at the film's own fixed lattice. r²SCAN found the structures, with the middle of a smooth cutoff at 330 eV in the searches and then at 540 eV. HSE06, DD-PBE0 and HISS are single points at those structures, at 510 eV. DD-PBE0 has 1/ε∞ = 0.307 of exact exchange, by the film's calculated ε∞, and HISS is a double range-separated hybrid. An even number of electrons was relaxed without spin, and then tested for a lower magnetic state in r²SCAN, but in the hybrids only at saddles with a narrow gap. \"HSE06, relaxed\" is no single point, but has each structure converged again in HSE06. At each charge DFT relaxed starting structures about the site, and for a full shell that stayed there a learned potential proposed more. The lowest form at the site was taken, which needn't be the lowest in the cell. Where hops were searched, it then settled, step by step, into any lower minimum that it reaches with its electrons kept, either over less than 0.2 eV or, if that minimum is no hop away, by a way no higher than its lowest hop. Values are for the settled form unless they say otherwise. At charge 0 only forms with both H on metals were searched, and others may lie lower. At +2, which was searched less widely, the pair is H₂, or one H on metal with a hydroxyl near it. A formation energy has the Fermi level at the conduction edge, counts O from ½O₂ and H from ½H₂ at rest, and has Kumagai and Oba's correction for a charge's images. A level (q/q′) is the Fermi level at which those charges tie. Levels are counted from the same method's conduction edge in the perfect cell, with its atoms at rest, so a negative one is in the gap and a positive one in the band. That edge is at Γ, from a 2×2×2 mesh. Electrons that spread over more than a quarter of the atoms are the band's, and give no value. Atoms' shares and charges, lengths and harmonic wavenumbers are r²SCAN's. A free energy adds the ideal gas and three modes for each atom that comes or goes, and no other change in the film's vibrations or edges. To see whether the glass itself had relaxed, each full shell's form was undone, with any missing O put back in the best of up to 25 holes. A form one hop away wasn't, and may include such a gain. It's the end of one of the lowest few hops, and others may end lower. In, Ga and Zn count as bonded to O within 2.65, 2.35 and 2.5 Å, and to H within 2.45, 2.2 and 2.25. A bond to O is broken or made if it passes that by 0.15 Å on both sides. Coordinates are in Å from the O, the vacant site, the H or the middle of two H.", "film's_making": "The film is modelled by 8 cubic, periodic and stoichiometric cells of 180 atoms, with no surface and no hydrogen of their own. A learned potential cooled each from a melt, at 10 K/ps from 1,900 to 700 K, at no pressure. r²SCAN relaxed the cells to zero pressure, though a cube keeps a shear stress of about 1 GPa, and aged them: it put a vacancy (neutral, and +2) or a proton at each O, or a hydride beside each metal atom, relaxed, undid that and relaxed again, and kept any form that was over 0.04 eV lower with no O–O or metal–metal bond. A wider search can still find lower ones. A sputtered or ALD film isn't made so, and its structure may differ.", "known_errors": "At 34 sites r²SCAN's search was repeated with twice the effort and another seed. Of their 60 forms, 49 kept their energy within 0.05 eV. Seven came out lower, by up to 0.4 eV (about 30% of r²SCAN's gap), and four higher, by up to 0.75. Forms in five compositions were relaxed again in cells eight times as large, in r²SCAN at the lower cutoff and with no new search. Some bare vacancies then gave their electrons to the band, and fell by 0.4 to 1.5 eV (30% of r²SCAN's gap or more), so the small cell can hold forms that a film wouldn't. They were all three neutral ones whose filled level lay within 0.3 eV of the conduction edge, three of 13 from there to 0.7, and seven of nine at +1 within 0.6, but none of 13 deeper forms. With electrons kept at the defect, 39 levels moved by 0.05 eV (root mean square; 4% of that gap), and 81 formation energies by 0.06, but 20 others, in which more than five atoms move over 0.5 Å, by 0.18 (15%). At the same structures, 16 r²SCAN levels differed in VASP by 0.04 eV, and 40 formation energies by 0.07 (root mean squares; 3 and 5% of the gap). From each method's conduction edge, 29 levels lay on average 0.57 eV higher in r²SCAN than in the RPA with G₀W₀'s edge, and 0.40 higher in HSE06 (19 and 14% of G₀W₀'s gap). DD-PBE0's and HISS's differed from the RPA's by 2 and 5% of it (root mean squares), though their gaps are 17% wider.", "lab_check": "We found no measured thermodynamic level or formation energy of this defect in an amorphous film, so those and their trends with composition are unchecked. HSE06's gap of amorphous InGaZnO₄ is 21% under measured ones, and DD-PBE0's and HISS's are 8 to 9% over.", "cell": {"atoms": "Ga72 O108", "side_Å": 12.87, "film's_density_g/cm³": 5.26}, "site": "cell 5, site 136 (Ga3), an O that was chosen at random, apart from its cell's others", "that_O_in_the_perfect_film": {"its_metals_(and_how_many_O_each_has)": "Ga at 1.83 Å (4 O), Ga at 1.91 Å (5 O), Ga at 1.92 Å (5 O)", "Bader_charge_e": -1.31, "electron's_potential_energy_over_the_mean_at_O_eV": -0.3, "atoms_within_3.5_Å_xyz": "O 0.00 0.00 0.00; Ga 1.36 -1.19 -0.24; Ga -1.71 -0.80 -0.30; Ga 0.53 1.82 -0.26; O -0.87 -2.06 -1.63; O -1.08 2.59 0.17; O -0.12 1.71 -2.31; O -2.69 0.24 1.04; O 2.04 -0.81 -1.95; O 1.46 2.05 1.54; O 2.86 -0.56 0.66; O 0.93 -2.93 0.19; O -2.63 -0.11 -1.79; O 2.21 2.18 -1.09; O -2.41 -2.17 0.81; Ga -2.37 1.96 1.34; Ga -1.46 0.69 -3.02"}, "cell's_gap_eV": {"r²SCAN": 2.28, "HSE06": 3.43, "DD-PBE0": 4.73, "HISS": 4.48, "HSE06, relaxed": 3.5}, "calculated_static_permittivity_in_the_correction": 11.1, "charges": [{"charge": "+2", "starting_structures": "31", "hydrogen_is": "one H on metal and a hydroxyl", "hydrogen": [{"nearest_O_Å": 2.613, "its_metals": "Ga at 1.62 Å (3 O), Ga at 1.92 Å (4 O)", "other_H_Å": 3.862, "Bader_charge_e": -0.44}, {"nearest_O_Å": 1.009, "next_O_Å": 1.6, "between_those_O_Å": 2.59, "nearest_O's_metals": "Ga at 1.86 Å (4 O), Ga at 1.95 Å (5 O)", "other_H_Å": 3.862, "Bader_charge_e": 0.64}], "from_the_chosen_site_Å": 2.17, "film's_change": {"furthest_move": "Ga by 1.01 Å", "move_over_0.5_Å": "1 Ga", "bonds_broken": "1 Ga–O", "bonds_made": "1 Ga–O"}, "atoms_within_3.5_Å_xyz": "O 0.07 -0.26 1.76; H -0.38 1.18 -1.48; H 0.38 -1.18 1.48; Ga 0.95 0.31 -1.81; O 0.60 -1.47 -1.41; O 2.46 0.93 -0.90; Ga -2.13 0.54 -1.97; O -2.77 -0.75 -0.78; Ga 1.45 0.60 2.68; Ga 1.56 -2.69 -0.33; O 0.86 -2.71 1.45; Ga -1.45 -0.57 2.94; O -2.81 1.68 -0.59; O -2.46 0.87 2.16; O 3.00 -1.54 0.28; Ga -3.34 0.34 0.68", "H's_wavenumbers_cm⁻¹": [2867, 1682, 1238, 1036, 918, 636], "formation_energy_eV": {"r²SCAN": 4.38, "HSE06": 4.74, "DD-PBE0": 5.86, "HISS": 5.83, "HSE06, relaxed": 4.79}, "of_which_the_images'_correction_in_r²SCAN_eV": 0.47, "to_add_for_a_free_energy_eV": {"for its O, against 0.2 bar of O₂": {"100 °C": -0.4}, "for its H, against 0.05 bar of H₂": {"100 °C": 0.75}, "note": "Those two gases can't be in equilibrium together. In H₂, water sets a far lower potential for O, which wasn't calculated."}}, {"charge": "+1", "starting_structures": "2, of which 2 gave electrons to the conduction band", "no_form": "r²SCAN found none here, and the hybrids weren't tried."}, {"charge": "0", "starting_structures": "38", "hydrogen_is": "two H on metals", "hydrogen": [{"nearest_O_Å": 2.62, "its_metals": "Ga at 1.60 Å (3 O), Ga at 1.98 Å (4 O)", "other_H_Å": 2.776, "Bader_charge_e": -0.43}, {"nearest_O_Å": 2.304, "its_metals": "Ga at 1.55 Å (3 O)", "other_H_Å": 2.776, "Bader_charge_e": -0.39}], "from_the_chosen_site_Å": 1.4, "film's_change": {"furthest_move": "Ga by 1.02 Å", "move_over_0.5_Å": "3 Ga and 2 O", "bonds_broken": "2 Ga–O", "bonds_made": "3 Ga–O"}, "atoms_within_3.5_Å_xyz": "H -0.36 -0.34 -1.30; H 0.36 0.34 1.30; Ga 0.97 -1.19 -1.57; O 1.31 2.17 0.26; O 2.50 -0.62 -0.66; Ga 0.97 -0.37 2.53; Ga 2.58 0.85 0.53; O -2.75 0.06 -0.31; Ga -2.16 -1.03 -1.76; O -1.23 2.46 -1.24; Ga 0.58 2.66 -1.39; Ga -2.51 1.81 -0.04; O 0.26 -2.05 2.51; O 0.62 -2.97 -1.23; O -1.89 2.45 1.52; O -2.38 -0.67 2.44", "H's_wavenumbers_cm⁻¹": [1980, 1740, 849, 767, 635, 536], "formation_energy_eV": {"r²SCAN": 4.71, "HSE06": 4.54, "DD-PBE0": 4.53, "HISS": 4.7, "HSE06, relaxed": 4.53}, "a_lower_form_one_hop_away": {"hop": "H moves among the metals", "barrier_in_r²SCAN_eV": 0.66, "formation_energy_eV": {"r²SCAN": 4.6, "HSE06": 4.5, "DD-PBE0": 4.53, "HISS": 4.74, "HSE06, relaxed": 4.5}}, "to_add_for_a_free_energy_eV": {"for its O, against 0.2 bar of O₂": {"100 °C": -0.4}, "for its H, against 0.05 bar of H₂": {"100 °C": 0.63}, "note": "Those two gases can't be in equilibrium together. In H₂, water sets a far lower potential for O, which wasn't calculated."}}], "level_(+2/0)_from_the_conduction_edge_eV": {"r²SCAN": 0.16, "HSE06": -0.1, "DD-PBE0": -0.67, "HISS": -0.57, "HSE06, relaxed": -0.13}, "that_level_with_the_lower_forms_one_hop_away_eV": {"r²SCAN": 0.11, "HSE06": -0.12, "DD-PBE0": -0.67, "HISS": -0.54, "HSE06, relaxed": -0.15}, "stable_charge_at_the_conduction_edge,_before_any_hop": {"r²SCAN": "+2", "HSE06": "0", "DD-PBE0": "0", "HISS": "0", "HSE06, relaxed": "0"}, "those_methods_agree_on_it": false, "formation_energy_of_this_site's_vacancy_with_no_H,_before_any_settling_elsewhere,_by_charge_eV": {"+2": {"r²SCAN": 5.17, "HSE06": 5.51, "DD-PBE0": 6.7, "HISS": 6.78, "HSE06, relaxed": 5.55}, "0": {"r²SCAN": 4.37, "HSE06": 4.15, "DD-PBE0": 4.24, "HISS": 4.51, "HSE06, relaxed": 4.14}}, "energy_of_filling_it_from_H₂,_for_each_H,_with_electrons_at_the_conduction_edge_eV": {"from charge 0 to 0": {"r²SCAN": 0.17, "HSE06": 0.2, "DD-PBE0": 0.15, "HISS": 0.09, "HSE06, relaxed": 0.19}, "from charge +2 to 0": {"r²SCAN": -0.23, "HSE06": -0.48, "DD-PBE0": -1.08, "HISS": -1.04, "HSE06, relaxed": -0.51}}, "note_on_the_runs": "A run of rough relaxations has up to four, with the time of all and the steps of the longest.", "run_times": ["rough r²SCAN relaxations of a search, in our DFT code, 30 runs (180 to 181 atoms): 56 to 663 s each on 8 vCPUs (AMD EPYC, Intel Xeon).", "relaxations with a learned potential, and not DFT, 2 runs (181 atoms): 6 to 8 s each on one shared H100.", "r²SCAN relaxation and single point, in our DFT code, 2 runs (181 atoms): 156 to 195 s each on 8 vCPUs (AMD EPYC).", "single points in HSE06, DD-PBE0, HISS, with the search for lower states, in our DFT code (181 atoms): 38 s on one H100.", "HSE06 relaxation and single point, in our DFT code, 3 runs (180 to 181 atoms): 19 to 26 s each on one H200.", "r²SCAN force constants by finite differences, in our DFT code, 3 runs (180 to 181 atoms): 277 to 453 s each on 8 vCPUs (AMD EPYC).", "single points in HSE06, DD-PBE0, HISS, with the search for lower states, in our DFT code, 2 runs (180 to 181 atoms): 38 to 40 s each on one H200.", "the molecule O₂ in each method, in our DFT code (2 atoms): 46 s on one H200.", "the molecule H₂ in each method, in our DFT code (2 atoms): 47 s on one H200.", "r²SCAN relaxation and single point, in our DFT code (180 atoms): 20 s on one H200.", "single points in r²SCAN, HSE06, DD-PBE0, HISS, with the search for lower states, in our DFT code (180 atoms): 137 s on one H200.", "single points in HSE06, with the search for lower states, in our DFT code (180 atoms): 42 s on one H200."]}